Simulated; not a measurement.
{"formula": "Y4NiIr2", "space_group": "R-3m", "property": "Mössbauer parameters", "of": {"nucleus": "193Ir"}, "method": {"name": "r²SCAN", "program": "dft", "known_error": "These runs use's own PAW data, which differ from the ground state's."}, "notes": ["Spin–orbit coupling is left out, which can move the gradients at and beside Ir. In our tests it moved some heavy elements' by next to nothing, and Bi's in Bi₂Se₃ by over half."], "values": {"sites": {"Ir": {"isomer_shift_mm_per_s": 2.42, "quadrupole_splitting_mm_per_s": -0.26, "Vzz_1e21_V_per_m2": -1.71, "asymmetry": 0, "Vzz_axis": "along c (towards a neighbouring Y)"}}}, "structure": {"cell": {"a": 4.789, "c": 23.509}, "sites": [["Y", "6c", 0, 0, 0.1255], ["Y", "6c", 0, 0, 0.3761], ["Ni", "3a", 0, 0, 0], ["Ir", "6c", 0, 0, 0.2511]], "relaxed_in": "r²SCAN", "starting_structure": "a calculated one from the Alexandria database"}, "ground_state": {"method": "r²SCAN", "program": "dft", "energy_above_hull_meV_per_atom": 12, "magnetic_order": "none"}, "notes_on_the_results": {"notes": ["The parameters are for atoms at rest. Velocities are for the γ ray of 73 keV. The splitting has the sign of eQVzz, for the ground level's tabulated quadrupole moment Q of +751 mb (Stone, IAEA, INDC(NDS)-0833, 2021).", "By Löwdin's projections in the DFT code, Ir's d orbitals hold 8.18 electrons, and dxy + dx²−y² − (dxz + dyz)/2 − dz² is +0.01, with z along the axis of Vzz. These counts move charge from anions to cations, so they compare only between sites with like neighbours, and to about 0.03 electron. A positive imbalance makes Vzz more positive, but uneven p orbitals, which aren't counted, often outweigh it.", "The isomer shift is against Ir metal, from the density at the nucleus by a straight line that is fitted to the measured shifts of 7 sites. So few sites make the known error itself unsure, and five of them are complex ions, which we calculated in salts of our own choice."]}, "run_times": {"this_property": ["r²SCAN single point with electric field gradients (7 atoms, 2,916 k-points): 1.7 min on 4 vCPUs (Intel Xeon).", "r²SCAN single point with electric field gradients on a coarser k-mesh as a check (7 atoms, 1,323 k-points): 31 s on 4 vCPUs (Intel Xeon).", "r²SCAN single point (7 atoms, 784 k-points): 23 s on 4 vCPUs (AMD EPYC).", "Together these used 10 vCPU-minutes."]}}